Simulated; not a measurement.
{"formula": "SnO2", "space_group": "P4_2/mnm", "property": "an insulator's quasiparticle gap, as photoemission measures it", "method": {"name": "G₀W₀, starting from the crystal as relaxed in r²SCAN", "program": "dft", "settings": {"start": "PBE"}, "as_run": ["G₀W₀ from PBE, by the DFT code, on the structure that r²SCAN relaxed in the DFT code, with the screening's full dependence on frequency and without spin–orbit coupling or phonons."], "by_quantity": ["band gap, least direct gap: G₀W₀ from PBE"], "in_general": "One step of many-body perturbation theory corrects a starting functional's band edges for screened exchange and correlation. Excitons, phonons and spin–orbit coupling, which usually lower absorption edges, are left out. Started from r²SCAN it averaged 0.1 eV above 24 simple solids' measured gaps, and started from HSE06 0.3, scattering by 0.2. From r²SCAN, shallow filled d levels left gaps too narrow, by 1.4 eV in CuCl and 0.5 in ZnO, probably partly because our basis is incomplete. The DFT code calculates the quasiparticle levels. Our own scripts extrapolate them in plane waves and k-points, interpolate the corrections onto the crystal's denser bands, and for heavy atoms may estimate spin–orbit coupling from its effect in r²SCAN.", "caveats": ["One step of GW depends on its start. From PBE it usually leaves gaps too narrow, most with shallow filled d levels, or where it more than doubles PBE's gap."]}, "notes": ["G₀W₀ from PBE, by the DFT code, on the structure that r²SCAN relaxed in the DFT code, with the screening's full dependence on frequency and without spin–orbit coupling or phonons."], "values": {"band_gap_by_G₀W₀_from_PBE_in_eV": 2.94, "least_direct_gap_by_G₀W₀_from_PBE_in_eV": 2.94, "excess_of_the_least_direct_gap_over_the_band_gap_by_G₀W₀_from_PBE_in_eV": 0}, "structure": {"cell": {"a": 4.76, "c": 3.201}, "sites": [["Sn", "2a", 0, 0, 0], ["O", "4f", 0.3059, 0.3059, 0]], "relaxed_in": "r²SCAN", "starting_structure": "a measured one from the Crystallography Open Database"}, "notes_on_the_results": {"notes": ["Band gap by G₀W₀: 2.94 eV, direct, at Γ.", "In PBE, G₀W₀'s two edge states lie 1.10 eV apart. With bare exact exchange in place of PBE's exchange and correlation they would lie 11.1 eV apart, so screening takes back 8.2 eV. The quasiparticles' weights Z are 0.75 at the top and 0.83 at the bottom.", "Convergence: 175 k-points, with the screening and the empty bands cut off at 100 eV, give an unconverged 2.54 eV. Extrapolating the mesh, from 45 and 175 points, changes that by +0.02 eV. Extrapolating the basis, by runs with harder PAW files and cutoffs of up to 400 eV on a coarser mesh, and by a remainder that is fitted to higher cutoffs in small cells, changes it by +0.38 eV. The numerical error is about ±0.06 eV, mostly from the basis.", "Spin–orbit coupling changes r²SCAN's gap by under 0.02 eV."], "on_the_method": {"caveats": ["The numerical error is about ±0.06 eV, mostly from the basis."], "uncertainty_of_the_calculation": {"band gap": "0.06 eV"}}}, "run_times": {"this_calculation": ["G₀W₀@PBE quasiparticle energies with their ground state, 6 runs (6 atoms): from 10 s (8 k-points, 191 bands, 100 eV screening cutoff) to 6.0 min (8 k-points, 1,351 bands, 400 eV screening cutoff) on 4 vCPUs, summing to 14 min.", "r²SCAN single point with band energies (6 atoms, 175 k-points, bands at 32 k-points): 2 s on 4 vCPUs (Intel Xeon).", "r²SCAN+SOC single point with band energies (6 atoms, 175 k-points, with a search for the band edges over many further k-points): 13 s on 16 vCPUs (Intel Xeon).", "Together these used 58 vCPU-minutes."]}}